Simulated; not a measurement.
{"series": "Core levels after adsorption of HNMe2 on bare silicides and aluminides", "what_changes": "the compound", "about": "These values are gathered from the members' own records, and the series may have further members that aren't given here. A pair of members is compared in the methods that have both. The methods disagree on it if two put it in opposite orders, each by more than any stated margin, and it's otherwise too close to tell if one is within that margin. Signs are counted likewise. A percentage is null where the mean size is within the margin. Agreement between methods doesn't show that they're right.", "quantities": [{"quantity": "N 1s binding energy from the Fermi level, in eV", "methods_and_checks": ["Plane-wave PAW DFT in VASP 6.6.1, as the difference of total energies with and without a core hole, corrected on a surface for the hole's periodic images. Each functional takes the same structure, which r²SCAN+rVV10 in our DFT code relaxed, mostly from a learned potential's proposal. Each element's binding energies are tied to one measured line, so the functionals' agreement on their size shows little, and it's their changes between members that test them. The runs have a frozen core, and on our test molecules r²SCAN's 2p shifts of Al, Si, P and S were on average 6 to 7% larger than all-electron PySCF's, by up to 0.6 eV, and some metals' were off by as large a share or more. A small shift whose initial- and final-state parts nearly cancel can be off by a larger one. A member with unlike atoms of an element gives the sort that its note names. Unless the quantity names an element, that atom can be of another element from one member to the next, as the one that binds comes first. Outside metals each face has its own zero, its vacuum level, so a change of binding energy between faces includes that of their potentials, and spectra wouldn't show it as it stands. Members can differ in their site and coverage, and their own records have the known errors."], "members": [{"member": "bare C54-TiSi₂(001)", "note": "1s of N in HNMe2, bonded to H and 2 C, and to Ti of the surface; its sort is unchecked against measurements", "r²SCAN": 400.66, "RPBE": 400.6, "PBEsol": 400.64}, {"member": "bare CoSi₂(111), ending in a Si–Co–Si trilayer", "note": "1s of N in HNMe2, bonded to H and 2 C, and to Si of the surface; its sort is unchecked against measurements", "r²SCAN": 400.74, "RPBE": 400.77, "PBEsol": 400.82}, {"member": "bare NiSi(010), in the setting Pnma, whose b is the shortest axis", "note": "1s of N in HNMe2, bonded to H and 2 C, and to Si of the surface; its sort is unchecked against measurements", "r²SCAN": 401.04, "RPBE": 401.02, "PBEsol": 401.05}, {"member": "bare NiAl(110)", "note": "1s of N in HNMe2, bonded to H and 2 C, and to Al of the surface; its sort is unchecked against measurements", "r²SCAN": 400.33, "RPBE": 400.33, "PBEsol": 400.37}, {"member": "bare RuAl(110)", "note": "1s of N in HNMe2, bonded to H and 2 C, and to Ru of the surface; its sort is unchecked against measurements", "r²SCAN": 400.05, "RPBE": 400.08, "PBEsol": 400.14}], "agreement": {"margin": 0.1, "all methods": {"on_each_member's_sign": {"agree": 5, "disagree": 0}, "on_each_pair's_order": {"agree": 9, "disagree": 0, "too_close_to_tell": 1}}, "RPBE against r²SCAN": {"on_each_member's_sign": {"agree": 5, "disagree": 0}, "on_each_pair's_order": {"agree": 9, "disagree": 0, "too_close_to_tell": 1}, "mean_difference": -0.004, "mean_absolute_difference_as_percent_of_the_mean_size": 0.0, "mean_absolute_difference_in_changes_between_members_as_percent_of_their_mean_size": 9.6}, "PBEsol against r²SCAN": {"on_each_member's_sign": {"agree": 5, "disagree": 0}, "on_each_pair's_order": {"agree": 9, "disagree": 0, "too_close_to_tell": 1}, "mean_difference": 0.04, "mean_absolute_difference_as_percent_of_the_mean_size": 0.0, "mean_absolute_difference_in_changes_between_members_as_percent_of_their_mean_size": 12.1}}}, {"quantity": "shift from free HNMe2's N bonded to H and 2 C, in eV", "methods_and_checks": ["Plane-wave PAW DFT in VASP 6.6.1, as the difference of total energies with and without a core hole, corrected on a surface for the hole's periodic images. Each functional takes the same structure, which r²SCAN+rVV10 in our DFT code relaxed, mostly from a learned potential's proposal. Each element's binding energies are tied to one measured line, so the functionals' agreement on their size shows little, and it's their changes between members that test them. The runs have a frozen core, and on our test molecules r²SCAN's 2p shifts of Al, Si, P and S were on average 6 to 7% larger than all-electron PySCF's, by up to 0.6 eV, and some metals' were off by as large a share or more. A small shift whose initial- and final-state parts nearly cancel can be off by a larger one. A member with unlike atoms of an element gives the sort that its note names. Unless the quantity names an element, that atom can be of another element from one member to the next, as the one that binds comes first. Outside metals each face has its own zero, its vacuum level, so a change of binding energy between faces includes that of their potentials, and spectra wouldn't show it as it stands. Members can differ in their site and coverage, and their own records have the known errors."], "members": [{"member": "bare C54-TiSi₂(001)", "note": "1s of N in HNMe2, bonded to H and 2 C, and to Ti of the surface; counted from free HNMe2's N bonded to H and 2 C; its sort is unchecked against measurements", "r²SCAN": -0.44, "RPBE": -0.58, "PBEsol": -0.48}, {"member": "bare CoSi₂(111), ending in a Si–Co–Si trilayer", "note": "1s of N in HNMe2, bonded to H and 2 C, and to Si of the surface; counted from free HNMe2's N bonded to H and 2 C; its sort is unchecked against measurements", "r²SCAN": 1.17, "RPBE": 0.98, "PBEsol": 1.05}, {"member": "bare NiSi(010), in the setting Pnma, whose b is the shortest axis", "note": "1s of N in HNMe2, bonded to H and 2 C, and to Si of the surface; counted from free HNMe2's N bonded to H and 2 C; its sort is unchecked against measurements", "r²SCAN": 0.9, "RPBE": 0.72, "PBEsol": 0.82}, {"member": "bare NiAl(110)", "note": "1s of N in HNMe2, bonded to H and 2 C, and to Al of the surface; counted from free HNMe2's N bonded to H and 2 C; its sort is unchecked against measurements", "r²SCAN": 0.29, "RPBE": 0.11, "PBEsol": 0.22}, {"member": "bare RuAl(110)", "note": "1s of N in HNMe2, bonded to H and 2 C, and to Ru of the surface; counted from free HNMe2's N bonded to H and 2 C; its sort is unchecked against measurements", "r²SCAN": -0.06, "RPBE": -0.17, "PBEsol": -0.03}], "agreement": {"margin": 0.1, "all methods": {"on_each_member's_sign": {"agree": 4, "disagree": 0, "too_close_to_tell": 1}, "on_each_pair's_order": {"agree": 10, "disagree": 0}}, "RPBE against r²SCAN": {"on_each_member's_sign": {"agree": 4, "disagree": 0, "too_close_to_tell": 1}, "on_each_pair's_order": {"agree": 10, "disagree": 0}, "mean_difference": -0.16, "mean_absolute_difference_as_percent_of_the_mean_size": 28.0, "mean_absolute_difference_in_changes_between_members_as_percent_of_their_mean_size": 4.8}, "PBEsol against r²SCAN": {"on_each_member's_sign": {"agree": 4, "disagree": 0, "too_close_to_tell": 1}, "on_each_pair's_order": {"agree": 10, "disagree": 0}, "mean_difference": -0.056, "mean_absolute_difference_as_percent_of_the_mean_size": 11.9, "mean_absolute_difference_in_changes_between_members_as_percent_of_their_mean_size": 8.1}}}, {"quantity": "C 1s binding energy from the Fermi level, in eV", "methods_and_checks": ["Plane-wave PAW DFT in VASP 6.6.1, as the difference of total energies with and without a core hole, corrected on a surface for the hole's periodic images. Each functional takes the same structure, which r²SCAN+rVV10 in our DFT code relaxed, mostly from a learned potential's proposal. Each element's binding energies are tied to one measured line, so the functionals' agreement on their size shows little, and it's their changes between members that test them. The runs have a frozen core, and on our test molecules r²SCAN's 2p shifts of Al, Si, P and S were on average 6 to 7% larger than all-electron PySCF's, by up to 0.6 eV, and some metals' were off by as large a share or more. A small shift whose initial- and final-state parts nearly cancel can be off by a larger one. A member with unlike atoms of an element gives the sort that its note names. Unless the quantity names an element, that atom can be of another element from one member to the next, as the one that binds comes first. Outside metals each face has its own zero, its vacuum level, so a change of binding energy between faces includes that of their potentials, and spectra wouldn't show it as it stands. Members can differ in their site and coverage, and their own records have the known errors."], "members": [{"member": "bare C54-TiSi₂(001)", "note": "1s of C in HNMe2, bonded to 3 H and N; its sort is unchecked against measurements", "r²SCAN": 286.48, "RPBE": 286.41, "PBEsol": 286.35}, {"member": "bare CoSi₂(111), ending in a Si–Co–Si trilayer", "note": "1s of C in HNMe2, bonded to 3 H and N; its sort is unchecked against measurements", "r²SCAN": 285.98, "RPBE": 286.0, "PBEsol": 285.95}, {"member": "bare NiSi(010), in the setting Pnma, whose b is the shortest axis", "note": "1s of C in HNMe2, bonded to 3 H and N; its sort is unchecked against measurements", "r²SCAN": 286.34, "RPBE": 286.3, "PBEsol": 286.23}, {"member": "bare NiAl(110)", "note": "1s of C in HNMe2, bonded to 3 H and N; its own record has a doubt; its sort is unchecked against measurements. With a hole in every cell the work function is under 2 eV, so the species probably draws too many electrons.", "r²SCAN": 286.08, "RPBE": 286.07, "PBEsol": 286.0}, {"member": "bare RuAl(110)", "note": "1s of C in HNMe2, bonded to 3 H and N; its sort is unchecked against measurements", "r²SCAN": 285.83, "RPBE": 285.81, "PBEsol": 285.74}], "agreement": {"margin": 0.1, "all methods": {"on_each_member's_sign": {"agree": 5, "disagree": 0}, "on_each_pair's_order": {"agree": 9, "disagree": 0, "too_close_to_tell": 1}}, "RPBE against r²SCAN": {"on_each_member's_sign": {"agree": 5, "disagree": 0}, "on_each_pair's_order": {"agree": 9, "disagree": 0, "too_close_to_tell": 1}, "mean_difference": -0.024, "mean_absolute_difference_as_percent_of_the_mean_size": 0.0, "mean_absolute_difference_in_changes_between_members_as_percent_of_their_mean_size": 12.7}, "PBEsol against r²SCAN": {"on_each_member's_sign": {"agree": 5, "disagree": 0}, "on_each_pair's_order": {"agree": 9, "disagree": 0, "too_close_to_tell": 1}, "mean_difference": -0.088, "mean_absolute_difference_as_percent_of_the_mean_size": 0.0, "mean_absolute_difference_in_changes_between_members_as_percent_of_their_mean_size": 13.9}}}, {"quantity": "shift from free HNMe2's C bonded to 3 H and N, in eV", "methods_and_checks": ["Plane-wave PAW DFT in VASP 6.6.1, as the difference of total energies with and without a core hole, corrected on a surface for the hole's periodic images. Each functional takes the same structure, which r²SCAN+rVV10 in our DFT code relaxed, mostly from a learned potential's proposal. Each element's binding energies are tied to one measured line, so the functionals' agreement on their size shows little, and it's their changes between members that test them. The runs have a frozen core, and on our test molecules r²SCAN's 2p shifts of Al, Si, P and S were on average 6 to 7% larger than all-electron PySCF's, by up to 0.6 eV, and some metals' were off by as large a share or more. A small shift whose initial- and final-state parts nearly cancel can be off by a larger one. A member with unlike atoms of an element gives the sort that its note names. Unless the quantity names an element, that atom can be of another element from one member to the next, as the one that binds comes first. Outside metals each face has its own zero, its vacuum level, so a change of binding energy between faces includes that of their potentials, and spectra wouldn't show it as it stands. Members can differ in their site and coverage, and their own records have the known errors."], "members": [{"member": "bare C54-TiSi₂(001)", "note": "1s of C in HNMe2, bonded to 3 H and N; counted from free HNMe2's C bonded to 3 H and N; its sort is unchecked against measurements", "r²SCAN": -1.16, "RPBE": -1.28, "PBEsol": -1.22}, {"member": "bare CoSi₂(111), ending in a Si–Co–Si trilayer", "note": "1s of C in HNMe2, bonded to 3 H and N; counted from free HNMe2's C bonded to 3 H and N; its sort is unchecked against measurements", "r²SCAN": -0.13, "RPBE": -0.3, "PBEsol": -0.25}, {"member": "bare NiSi(010), in the setting Pnma, whose b is the shortest axis", "note": "1s of C in HNMe2, bonded to 3 H and N; counted from free HNMe2's C bonded to 3 H and N; its sort is unchecked against measurements", "r²SCAN": -0.34, "RPBE": -0.52, "PBEsol": -0.44}, {"member": "bare NiAl(110)", "note": "1s of C in HNMe2, bonded to 3 H and N; counted from free HNMe2's C bonded to 3 H and N; its own record has a doubt; its sort is unchecked against measurements. With a hole in every cell the work function is under 2 eV, so the species probably draws too many electrons.", "r²SCAN": -0.5, "RPBE": -0.67, "PBEsol": -0.6}, {"member": "bare RuAl(110)", "note": "1s of C in HNMe2, bonded to 3 H and N; counted from free HNMe2's C bonded to 3 H and N; its sort is unchecked against measurements", "r²SCAN": -0.82, "RPBE": -0.96, "PBEsol": -0.87}], "agreement": {"margin": 0.1, "all methods": {"on_each_member's_sign": {"agree": 5, "disagree": 0}, "on_each_pair's_order": {"agree": 10, "disagree": 0}}, "RPBE against r²SCAN": {"on_each_member's_sign": {"agree": 5, "disagree": 0}, "on_each_pair's_order": {"agree": 10, "disagree": 0}, "mean_difference": -0.156, "mean_absolute_difference_as_percent_of_the_mean_size": 26.4, "mean_absolute_difference_in_changes_between_members_as_percent_of_their_mean_size": 5.9}, "PBEsol against r²SCAN": {"on_each_member's_sign": {"agree": 5, "disagree": 0}, "on_each_pair's_order": {"agree": 10, "disagree": 0}, "mean_difference": -0.086, "mean_absolute_difference_as_percent_of_the_mean_size": 14.6, "mean_absolute_difference_in_changes_between_members_as_percent_of_their_mean_size": 7.1}}}, {"quantity": "shift from the substrate's own line, of a surface atom that the species has changed, in eV", "methods_and_checks": ["Plane-wave PAW DFT in VASP 6.6.1, as the difference of total energies with and without a core hole, corrected on a surface for the hole's periodic images. Each functional takes the same structure, which r²SCAN+rVV10 in our DFT code relaxed, mostly from a learned potential's proposal. Each element's binding energies are tied to one measured line, so the functionals' agreement on their size shows little, and it's their changes between members that test them. The runs have a frozen core, and on our test molecules r²SCAN's 2p shifts of Al, Si, P and S were on average 6 to 7% larger than all-electron PySCF's, by up to 0.6 eV, and some metals' were off by as large a share or more. A small shift whose initial- and final-state parts nearly cancel can be off by a larger one. A member with unlike atoms of an element gives the sort that its note names. Unless the quantity names an element, that atom can be of another element from one member to the next, as the one that binds comes first. Outside metals each face has its own zero, its vacuum level, so a change of binding energy between faces includes that of their potentials, and spectra wouldn't show it as it stands. Members can differ in their site and coverage, and their own records have the known errors."], "members": [{"member": "bare C54-TiSi₂(001)", "note": "2p3/2 of surface Ti bonded to 8 Si, and to N of the species; its sort is unchecked against measurements", "r²SCAN": 0.7, "RPBE": 0.64, "PBEsol": 0.64}, {"member": "bare CoSi₂(111), ending in a Si–Co–Si trilayer", "note": "2p3/2 of surface Si bonded to 3 Co and 3 Si, and to N of the species; its sort is unchecked against measurements", "r²SCAN": 0.05, "RPBE": 0.03, "PBEsol": 0.04}, {"member": "bare NiSi(010), in the setting Pnma, whose b is the shortest axis", "note": "2p3/2 of surface Si bonded to 4 Ni and Si, and to N of the species; its sort is unchecked against measurements", "r²SCAN": 0.25, "RPBE": 0.21, "PBEsol": 0.21}, {"member": "bare NiAl(110)", "note": "2p3/2 of surface Al bonded to 6 Ni and 2 Al, and to N of the species; its sort is unchecked against measurements", "r²SCAN": 0.3, "RPBE": 0.3, "PBEsol": 0.3}, {"member": "bare RuAl(110)", "note": "3d5/2 of surface Ru bonded to 6 Al and 4 Ru, and to N of the species; its sort is unchecked against measurements", "r²SCAN": 0.23, "RPBE": 0.2, "PBEsol": 0.22}], "agreement": {"margin": 0.1, "all methods": {"on_each_member's_sign": {"agree": 4, "disagree": 0, "too_close_to_tell": 1}, "on_each_pair's_order": {"agree": 7, "disagree": 0, "too_close_to_tell": 3}}, "RPBE against r²SCAN": {"on_each_member's_sign": {"agree": 4, "disagree": 0, "too_close_to_tell": 1}, "on_each_pair's_order": {"agree": 7, "disagree": 0, "too_close_to_tell": 3}, "mean_difference": -0.03, "mean_absolute_difference_as_percent_of_the_mean_size": 9.8, "mean_absolute_difference_in_changes_between_members_as_percent_of_their_mean_size": 10.2}, "PBEsol against r²SCAN": {"on_each_member's_sign": {"agree": 4, "disagree": 0, "too_close_to_tell": 1}, "on_each_pair's_order": {"agree": 7, "disagree": 0, "too_close_to_tell": 3}, "mean_difference": -0.024, "mean_absolute_difference_as_percent_of_the_mean_size": 7.8, "mean_absolute_difference_in_changes_between_members_as_percent_of_their_mean_size": 10.9}}}]}